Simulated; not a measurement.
{"formula": "TbN", "space_group": "Fm-3m", "property": "the elastic constants, and the bulk, shear and Young's moduli", "method": {"name": "small strains, starting from the crystal as relaxed in revTPSS", "program": "VASP 6.6.1", "run_in": "revTPSS", "as_run": ["VASP strained the relaxed crystal, in revTPSS."], "in_general": "The cell is strained slightly along each independent direction, its atoms are relaxed, and the elastic constants are read from the stresses, in the ground state's own method and magnetic order. The moduli are Hill's means for a dense polycrystal at 0 K. They say how a perfect crystal gives at first, and nothing of when it yields or breaks. Our DFT code, VASP or ABINIT gives the forces and stresses, and our own scripts fit the constants to them. Outside our DFT code they also relax the atoms, and they correct VASP's stress for its cutoff.", "caveats": ["Our PAW files hold the 4f electrons of Tb in the core, as those of a trivalent ion, so its 4f moments and levels are left out unless a method treats that shell by name."]}, "notes": ["VASP strained the relaxed crystal, in revTPSS."], "structure": {"cell": {"a": 4.92}, "sites": [["Tb", "4a", 0, 0, 0], ["N", "4b", 0.5, 0.5, 0.5]], "relaxed_in": "revTPSS", "starting_structure": "a measured one from the Crystallography Open Database"}, "values": {"bulk_modulus_in_GPa": 166, "shear_modulus_in_GPa": 126, "Young's_modulus_in_GPa": 301}, "notes_on_the_results": {"notes": ["Elastic constants in GPa (atoms relaxed under strains of about 2%): C₁₁ = 350, C₁₂ = 73.4, C₄₄ = 118.", "A polycrystal, by Hill's mean: bulk modulus 166 GPa, shear modulus 126 GPa, Young's modulus 301 GPa, Poisson's ratio 0.20."]}, "run_times": {"this_calculation": ["The learned potential PET-OMat, finite-difference Hessian to precondition DFT's relaxation, 2 runs (2 atoms): 1 s each on 4 vCPUs (Intel Xeon).", "VASP, revTPSS relaxation in a fixed cell for the elastic constants, 2 runs (2 atoms, 23×23×23 k-mesh, 1 step): 1.9 to 2.1 min each on 16 vCPUs (Intel Xeon).", "Together these used 65 vCPU-minutes."]}}